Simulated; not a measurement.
{"formula": "C20H14N2O2", "space_group": "P2_1/c", "property": "electric field gradients and quadrupole couplings", "method": {"name": "r²SCAN+rVV10", "program": "dft", "known_error": "In our tests on 74 crystals, 83 quadrupole couplings of various elements lay typically 10% from the measured ones, and within 25% four times in five, though small ones can be far off."}, "notes": ["The gradients are for atoms at rest. Vzz is the tensor's principal value of largest size. A coupling is the size of eQVzz/h, for the isotope's tabulated quadrupole moment Q (Stone, IAEA, INDC(NDS)-0833, 2021). A site's number counts its element's sites in the structure's order.", "Our tests had no ²H, and no ¹⁴N in a molecule. Where water or a CH₃, NH₃ or NH₄ group turns, a measured coupling is an average, and can be far smaller."], "caution": "The crystal's structure or ground state is in some doubt; see the notes after the results.", "values": {"sites": {"C1": {"Vzz_1e21_V_per_m2": 3.15, "asymmetry": 0.42}, "C2": {"Vzz_1e21_V_per_m2": 2.89, "asymmetry": 0.5}, "C3": {"Vzz_1e21_V_per_m2": -3.59, "asymmetry": 0.01}, "C4": {"Vzz_1e21_V_per_m2": 2.01, "asymmetry": 0.71}, "C5": {"Vzz_1e21_V_per_m2": 2.76, "asymmetry": 0.28}, "C6": {"Vzz_1e21_V_per_m2": 1.87, "asymmetry": 0.13}, "C7": {"Vzz_1e21_V_per_m2": 2.73, "asymmetry": 0.11}, "C8": {"Vzz_1e21_V_per_m2": 3.34, "asymmetry": 0.25}, "C9": {"Vzz_1e21_V_per_m2": 3.04, "asymmetry": 0.17}, "C10": {"Vzz_1e21_V_per_m2": 1.94, "asymmetry": 0.44}, "H1": {"Vzz_1e21_V_per_m2": 2.77, "asymmetry": 0.06, "isotope": "2H", "quadrupole_coupling_size_MHz": 0.192, "highest_NQR_line_MHz": 0.146}, "H2": {"Vzz_1e21_V_per_m2": 3.47, "asymmetry": 0.12, "isotope": "2H", "quadrupole_coupling_size_MHz": 0.24, "highest_NQR_line_MHz": 0.187}, "H3": {"Vzz_1e21_V_per_m2": 2.85, "asymmetry": 0.06, "isotope": "2H", "quadrupole_coupling_size_MHz": 0.197, "highest_NQR_line_MHz": 0.151}, "H4": {"Vzz_1e21_V_per_m2": 2.9, "asymmetry": 0.08, "isotope": "2H", "quadrupole_coupling_size_MHz": 0.201, "highest_NQR_line_MHz": 0.154}, "H5": {"Vzz_1e21_V_per_m2": 2.85, "asymmetry": 0.05, "isotope": "2H", "quadrupole_coupling_size_MHz": 0.197, "highest_NQR_line_MHz": 0.15}, "H6": {"Vzz_1e21_V_per_m2": 2.84, "asymmetry": 0.06, "isotope": "2H", "quadrupole_coupling_size_MHz": 0.197, "highest_NQR_line_MHz": 0.15}, "H7": {"Vzz_1e21_V_per_m2": 2.92, "asymmetry": 0.08, "isotope": "2H", "quadrupole_coupling_size_MHz": 0.202, "highest_NQR_line_MHz": 0.155}, "O": {"Vzz_1e21_V_per_m2": 14.2, "asymmetry": 0.75, "isotope": "17O", "quadrupole_coupling_size_MHz": 8.79, "highest_NQR_line_MHz": 2.42}, "N": {"Vzz_1e21_V_per_m2": -8.95, "asymmetry": 0.16, "Vzz_axis": "at 58° to its shortest bond (to C)", "isotope": "14N", "quadrupole_coupling_size_MHz": 4.42, "highest_NQR_line_MHz": 3.5}}}, "structure": {"cell": {"a": 10.744, "b": 4.233, "c": 16.043, "beta": 95.71}, "sites": [["C", "4e", 0.0516, 0.0586, 0.0217], ["C", "4e", 0.144, 0.2541, 0.4841], ["C", "4e", 0.1891, 0.5545, 0.782], ["C", "4e", 0.2112, 0.4939, 0.8695], ["C", "4e", 0.2506, 0.1427, 0.5351], ["C", "4e", 0.2703, 0.7591, 0.2428], ["C", "4e", 0.3191, 0.6244, 0.9156], ["C", "4e", 0.3362, 0.5463, 0.0016], ["C", "4e", 0.3758, 0.6277, 0.2894], ["C", "4e", 0.4009, 0.6845, 0.3739], ["H", "4e", 0.067, 0.0179, 0.0887], ["H", "4e", 0.0476, 0.2112, 0.278], ["H", "4e", 0.262, 0.2105, 0.6007], ["H", "4e", 0.2515, 0.7147, 0.1762], ["H", "4e", 0.4175, 0.6348, 0.0401], ["H", "4e", 0.4381, 0.0213, 0.7574], ["H", "4e", 0.4829, 0.5839, 0.409], ["O", "4e", 0.0877, 0.075, 0.239], ["N", "4e", 0.1266, 0.1877, 0.4029]], "relaxed_in": "r²SCAN+rVV10", "starting_structure": "a measured one from the Crystallography Open Database"}, "ground_state": {"method": "r²SCAN+rVV10", "program": "dft", "energy_above_hull_meV_per_atom": 203, "magnetic_order": "none"}, "notes_on_the_results": {"notes": ["By Löwdin's projections, N's p orbital along the axis of Vzz holds 1.60 electrons, and the two across it 1.16 each on average. These counts move charge from anions to cations, so they compare only between sites with like neighbours, and to about 0.03 electron. In our tests such counts followed large changes of a gradient, but not always those of about 10%.", "The remaining notes are on the crystal's structure and ground state.", "Its volume ends 6% smaller and its cell's b ends 9% shorter than in the measured structure from which it began. The calculation leaves out thermal and zero-point expansion.", "In our tests on crystals of molecules, so narrow a gap in r²SCAN+rVV10 was typically 25 to 40% narrower than HSE06's, which may itself be too narrow."]}, "run_times": {"this_property": ["r²SCAN+rVV10 single point with electric field gradients (76 atoms, 60 k-points): 31 s on 16 vCPUs (Intel Xeon).", "r²SCAN+rVV10 single point (76 atoms, 60 k-points): 86 s on 16 vCPUs (Intel Xeon).", "Together these used 31 vCPU-minutes."]}}